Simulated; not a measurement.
{"formula": "Ge2Sb2Te5", "space_group": "P-3m1", "property": "pair of antisites", "of": {"defect": "Ge and Sb on each other's sites", "charge": 0}, "method": {"name": "r²SCAN+rVV10 supercell, relaxed in a fixed cell", "program": "dft", "known_error": "It wasn't checked against measurement; in seven tests a larger cell changed it by up to 0.34 eV, and may change it by more where the two atoms aren't neighbours or leave their sites."}, "notes": ["Two nearby atoms of unlike elements, from among Ge, Sb and Te, were exchanged in a supercell of 63 atoms that repeats every 11.1 Å, and all atoms were relaxed in the fixed cell.", "An element's sites are numbered in the order in which the structure lists them.", "The values leave out spin–orbit coupling."], "caution": "Some of these results are doubtful; see the notes after them.", "values": {"energy_to_exchange_two_nearby_atoms_eV": -0.17}, "structure": {"cell": {"a": 4.212, "c": 17.708}, "sites": [["Ge", "2c", 0, 0, 0.3343], ["Sb", "2d", "1/3", "2/3", 0.1138], ["Te", "1a", 0, 0, 0], ["Te", "2d", "1/3", "2/3", 0.4136], ["Te", "2d", "1/3", "2/3", 0.7877]], "relaxed_in": "r²SCAN+rVV10", "starting_structure": "a calculated one from the Materials Project"}, "ground_state": {"method": "r²SCAN+rVV10", "program": "dft", "energy_above_hull_meV_per_atom": 29, "magnetic_order": "none"}, "notes_on_the_results": {"notes": ["The cheapest pair is Ge–Sb (4.60 Å), whose exchange takes −0.17 eV. Since that is below zero, the crystal is lower with some atoms exchanged than in this order.", "The mean distance to the atoms that were nearest to each site goes from 2.81 to 2.90 Å with Sb on Ge's site and from 3.08 to 2.99 Å with Ge on Sb's site.", "A learned potential (PET-OMat) gave DFT its first guesses, and found no other low minimum by pushing the atoms around this pair, leaving aside any in which it goes back. Also relaxed: Sb–Te3 (2.99 Å), 0.80 eV higher. Further pairs were relaxed only with that potential, which puts Ge–Te3 (3.25 Å), Sb–Te1 (3.16 Å), Ge–Te2 (2.81 Å) and 2 more higher, though it can misrank them.", "The remaining notes are on the crystal's structure and ground state.", "Another structure of this formula, one from the Materials Project in space group P-3m1 too but with its atoms arranged differently, lies 5 meV per atom below the crystal.", "The ground state's bands, in r²SCAN+rVV10, touch or overlap only slightly, and that functional can close a real gap.", "Spin–orbit coupling takes the ground state's density of states at the Fermi level from 0.06 to 0.03 per eV per atom."]}, "run_times": {"this_property": ["The learned potential PET-OMat, relaxations of a supercell with an antisite pair (63 atoms, 7 defect positions): 26 s on 16 vCPUs (AMD EPYC).", "r²SCAN+rVV10 relaxation in a fixed cell, 3 runs (63 atoms, 9 k-points): from 12 min (8 steps) to 17 min (6 steps) on 16 vCPUs, summing to 42 min.", "r²SCAN+rVV10 single point (9 atoms, 567 k-points): 12 s on 16 vCPUs (AMD EPYC).", "r²SCAN+rVV10 single point (9 atoms, 63 k-points): 19 s on 4 vCPUs (AMD EPYC).", "r²SCAN+rVV10 single point, 2 runs (63 atoms, 81 k-points): 12 min each on 32 vCPUs (Intel Xeon).", "Together these used 24 vCPU-hours.", "Its runs, timed or not, include those on the perfect crystal."]}}